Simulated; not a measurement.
{"formula": "Mg5PdAg6", "space_group": "Immm", "property": "optical response and colour of a metal", "method": {"name": "r²SCAN", "program": "dft", "known_error": "In our tests on 21 metals, its reflectance near 633 nm missed the measured one by 4 percentage points in the median, but by 19 to 28 in copper, TiN and AuAl₂, and in an earlier test by 38 in VN."}, "notes": ["The spectrum is that of independent particles, without local fields or spin–orbit coupling. The free electrons' damping isn't calculated, but taken as 0.1 eV. The transitions between bands are smeared by 0.1 eV, and their lifetimes, which would smooth peaks and dips, are left out.", "A reflectance is a flat surface's at normal incidence, and the colour is that of its mirror reflection in daylight. They and ε are means over polarisations. The film is free-standing and has that mean ε, and the sunlight is AM1.5G. The sphere is far smaller than the wavelength, and a value for a range is a mean over photon energy. The dip is the lowest clear local minimum from 390 to 750 nm, and its place is only rough.", "r²SCAN puts the filled d bands of Ag too high, so any transitions from them begin too low, in a true metal by some tenths of an eV.", "The lowest plasmon is taken as the first energy at which ε₁ rises through zero with an ε₂ under 2, or under 5 if that zero is sharp. The strongest peak of energy loss can lie far higher. Over 8 eV ε₁ often grazes zero, so the plasmon can be many eV wide, and another zero could have counted. Its energy hasn't been tested against measurement."], "structure": {"cell": {"a": 4.297, "b": 7.544, "c": 12.971}, "sites": [["Mg", "2a", 0, 0, 0], ["Mg", "4i", 0, 0, 0.351], ["Mg", "4j", 0.5, 0, 0.1742], ["Pd", "2d", 0.5, 0, 0.5], ["Ag", "4h", 0, 0.2649, 0.5], ["Ag", "8l", 0, 0.2448, 0.166]], "relaxed_in": "r²SCAN", "starting_structure": "a calculated one from the Alexandria database"}, "values": {"unscreened_plasma_energy_of_free_electrons_eV": 6.84, "least_unscreened_plasma_energy_over_polarisations_eV": 6.38, "polarisation_of_plasmon_and_onset": "along a", "lowest_plasmon_eV": 8.43, "interband_onset_eV": null, "reflectance_percent": {"450 nm": 72, "550 nm": 64, "633 nm": 79, "650 nm": 82}, "permittivity_at_633_nm": {"ε1": -12, "ε2": 6.5}, "dip_in_reflectance": {"wavelength_nm": 520, "reflectance_percent": 62}, "interband_ε2": {"0.5 eV": 119, "0.75 eV": 49, "1 eV": 21, "1.25 eV": 10, "1.5 eV": 6.6, "2 eV": 6.2, "3 eV": 5.5, "5 eV": 3.0}, "plasmonic_quality_−ε1/ε2_at_633_nm": 1.9, "colour_CIELAB": {"L*": 85, "a*": 9, "b*": -3, "C*": 10}, "sunlight_absorbed_by_an_opaque_piece_percent": 18, "daylight_through_a_10_nm_film_percent": 37, "width_of_hyperbolic_range_eV": 0.0, "absorption_of_a_small_sphere_in_water_um2_per_um3": {"400 to 700 nm": 19, "700 to 1350 nm": 1.4}, "mean_interband_ε2_from_800_to_2500_nm": 33}, "ground_state": {"method": "r²SCAN", "program": "dft", "energy_above_hull_meV_per_atom": 54, "magnetic_order": "none"}, "notes_on_the_results": {"notes": ["The free electrons' plasma energy is 6.84 eV (7.6 along a, 6.4 along b and 6.5 along c). The plasmon is given for light polarised along a, where the crystal conducts best. With the transitions between bands, the lowest plasmon lies at 8.43 eV, where that polarisation's ε₁ rises through zero and ε₂, with the free electrons' part, is 1.6.", "Up to 8 eV, the mean ε₂ of the transitions between bands has a local peak of 11 at 2.5 eV. For light polarised along a, the ε₂ of the transitions between bands is already over 1 at 0.3 eV, the lowest energy that is looked at, so no onset is given. A clear window, in which it stays under 1 just above the plasmon, is looked for only where the plasmon lies under 5 eV.", "At 633 nm, depending on the polarisation, it reflects 81% along a, 75% along b and 81% along c, a contrast of 6 points.", "Between 0.5 and 5 eV, a small sphere of it in water absorbs with its most prominent peak at 4.64 eV, where its cross-section for each volume is 138 μm² per μm³ and ε is −2.7 + 3.2i for the polarisation that absorbs most. The sphere's plasmon needs ε₁ near −3.5 and a small ε₂."]}, "run_times": {"this_property": ["r²SCAN single point with independent-particle optics (12 atoms, 300 k-points, 150-point k-mesh for the optics, 162 bands, k·p interpolation between the k-points): 4.3 min on 4 vCPUs (Intel Xeon)."]}}